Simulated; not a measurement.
{"formula": "Hf2Rh5AlB2", "space_group": "P4/mbm", "property": "relaxed structure and formation energy", "method": {"name": "r²SCAN", "program": "dft", "known_error": "On alloys and other crystals with few anions or none in our tests, it missed measured formation enthalpies by 0.05 eV per atom and volumes by 1.5% on average. Its competing phases and elements may have used any of our builds. Put on one zero, their energies agreed within 0.13 meV per atom in nine of ten, but about one magnetic run in fifty ended in another state."}, "notes": ["A learned potential took the relaxation's first steps, and DFT finished it. No distortion of lower symmetry was looked for, except any that an order of spins or orbitals brings, so the crystal may be unstable against one.", "The values with spin–orbit coupling rest on a further run, with no atom moved. All the others leave it out.", "The hull is built from a list of measured and predicted phases of these elements, in the same method. Most of those were relaxed by a learned potential and then loosely by DFT, which in a few left the potential's cell as it was.", "In our tests the cohesive energies of 22 transition metals missed by 0.4 eV per atom on average, and a compound carries its elements' errors in proportion.", "The states at the Fermi level are averaged over about 0.1 eV.", "A label such as Rh1 counts that element's sites, in the structure's order.", "The formation energy is relative to hcp Hf, fcc Rh, fcc Al and α-rhombohedral B.", "Our list of phases has no other structure of this formula, so none was compared."], "structure": {"cell": {"a": 9.128, "c": 3.19}, "sites": [["Hf", "4g", 0.176, 0.676, 0], ["Rh", "2c", 0, 0.5, 0.5], ["Rh", "8j", 0.0706, 0.2167, 0.5], ["Al", "2a", 0, 0, 0], ["B", "4g", 0.377, 0.877, 0]], "relaxed_in": "r²SCAN", "before_relaxation": {"source": "a guess, made by putting other elements into a known structure and scaling its cell", "space_group": "P4/mbm", "cell": {"a": 9.119, "c": 3.244}, "sites": [["Hf", "4g", 0.1771, 0.6771, 0], ["Rh", "2c", 0, 0.5, 0.5], ["Rh", "8j", 0.0685, 0.2236, 0.5], ["Al", "2a", 0, 0, 0], ["B", "4g", 0.3805, 0.8805, 0]]}}, "values": {"formation_energy_eV_per_atom": -0.945, "energy_above_hull_meV_per_atom": 51, "cohesive_energy_eV_per_atom": 6.53, "band_gap_eV": 0.0, "states_at_fermi_level_per_eV_per_atom": 0.4, "unenhanced_sommerfeld_coefficient_mJ_per_K2_per_mol_of_atoms": 0.93, "density_g_per_cm3": 11.5, "volume_Å3_per_atom": 13.29, "magnetic_order": "none", "formation_energy_with_spin_orbit_eV_per_atom": -0.944, "band_gap_with_spin_orbit_eV": 0.0, "states_at_fermi_level_with_spin_orbit_per_eV_per_atom": 0.4, "dimensions_of_bonding": 3, "is_polar": false, "nearest_neighbours_Å": {"Rh–B": 2.22, "Hf–B": 2.59, "Rh–Al": 2.62}, "neighbours": {"Hf": "3 B (1 at 2.59 and 2 at 2.77 Å), 10 Rh (2 at 2.78, 4 at 2.83 and 4 at 2.93 Å) and 2 Hf at 3.19 Å", "Rh1": "4 B at 2.25 Å, 4 Rh at 2.67 Å and 4 Hf at 2.78 Å", "Rh2": "2 B at 2.22 Å (92° apart), 2 Al at 2.62 Å, 4 Rh (1 at 2.67, 1 at 2.75 and 2 at 2.94 Å) and 4 Hf (2 at 2.83 and 2 at 2.93 Å)", "Al": "8 Rh at 2.62 Å [cube]", "B": "6 Rh (4 at 2.22 and 2 at 2.25 Å) and 3 Hf (1 at 2.59 and 2 at 2.77 Å)"}, "shortest_distances_of_other_pairs_Å": {"Al–Al": 3.19, "Hf–Al": 3.37}, "lowest_mixture_of_other_formulas": [{"formula": "Hf2Rh6B", "space_group": "Fm-3m", "share_of_atoms": 0.6, "formation_energy_eV_per_atom": -0.913, "structure_is_by_analogy": true}, {"formula": "RhAl", "space_group": "Pm-3m", "share_of_atoms": 0.2, "formation_energy_eV_per_atom": -1.167, "structure_is_from": "the Materials Project"}, {"formula": "HfB2", "space_group": "P6/mmm", "share_of_atoms": 0.2, "formation_energy_eV_per_atom": -1.07, "structure_is_from": "the Materials Project"}], "energy_above_that_mixture_meV_per_atom": 51}, "notes_on_the_results": {"notes": ["No lower state came from starting with parallel spins."]}, "run_times": {"relaxation_and_ground_state": ["The learned potential PET-MAD, first guess at the structure, which DFT may not use (20 atoms): 18 s on 4 vCPUs (Intel Xeon).", "r²SCAN single point, 4 runs (20 atoms): from 23 s (112 k-points, light settings) to 46 s (112 k-points, spin-polarised, light settings) on 4 vCPUs (Intel Xeon), summing to 2.3 min.", "r²SCAN single point (20 atoms, 324 k-points): 12 s on 16 vCPUs (Intel Xeon).", "r²SCAN relaxation (20 atoms, 144 k-points, 6 steps): 19 s on 16 vCPUs (Intel Xeon).", "r²SCAN single point with band energies (20 atoms, 162 k-points, bands at 114 k-points): 31 s on 16 vCPUs (Intel Xeon).", "r²SCAN single point with density of states (20 atoms, 108 k-points, 864-point k-mesh for the density of states): 27 s on 16 vCPUs (Intel Xeon).", "r²SCAN+SOC single point with density of states (20 atoms, 108 k-points, 864-point k-mesh for the density of states): 1.7 min on 16 vCPUs (Intel Xeon).", "Together these used 61 vCPU-minutes."]}}